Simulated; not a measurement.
{"formula": "AgVF6", "space_group": "C2/m", "property": "spin–orbit splittings at the band edges", "method": {"name": "r²SCAN with spin–orbit coupling", "program": "dft", "known_error": "In our tests on 11 semiconductors with no atom heavier than tellurium, r²SCAN's split-off energies were typically 5% under the measured ones (in Carrier and Wei, arXiv:cond-mat/0403409), while its gaps are usually too narrow, and its spin splittings have had only one test against measurement (Sakano et al., arXiv:1205.3005)."}, "notes": ["The bands, and so the gap, were made self-consistent with spin–orbit coupling, with no atom moved.", "The crystal has an inversion, which with time reversal keeps every level twofold, so no band's spins are split.", "Coordinates of k are in the reciprocal axes of the conventional cell.", "The remaining notes are on the crystal's structure and ground state.", "r²SCAN puts Cu's and Ag's filled d levels too high, so such a compound's gap is typically 1 to 2 eV too narrow, and can close."], "caution": "The crystal's structure or ground state is in some doubt; see the notes after the results.", "values": {"r²SCAN_gap_without_the_coupling_eV": 1.1, "r²SCAN_gap_with_the_coupling_eV": 1.04, "valence_top_at": "zone-boundary point k = (1, 0, −0.5)", "conduction_bottom_at": "zone-boundary point k = (1, 0, −0.5)", "valence_spin_splitting_meV": 0, "valence_spin_splitting_coefficient_α_eV_Å": 0, "conduction_spin_splitting_meV": 0, "conduction_spin_splitting_coefficient_α_eV_Å": 0}, "structure": {"cell": {"a": 8.079, "b": 6.165, "c": 5.184, "beta": 116.81}, "sites": [["Ag", "2a", 0, 0, 0], ["V", "2d", 0, 0.5, 0.5], ["F", "4i", 0.271, 0, 0.4714], ["F", "8j", 0.0702, 0.2954, 0.7736]], "relaxed_in": "r²SCAN", "starting_structure": "a calculated one, made by putting other elements into a structure from the Materials Project or the Crystallography Open Database and relaxing it with the learned potential PET-OMat"}, "ground_state": {"method": "r²SCAN", "program": "dft", "energy_above_hull_meV_per_atom": 9, "magnetic_order": "none"}, "notes_on_the_results": {"notes": ["Without the coupling, the conduction edge at the zone-boundary point k = (1, 0, −0.5) has three levels within 179 meV. With it, the second pair of levels there lies 145 meV higher than the first, and the third 192 meV higher. The closest fit to one threefold level has a split-off energy of 48 meV. That doesn't count as a value, since unrelated levels can fit so small an energy by chance.", "Without the coupling, the valence edge isn't a threefold level that lies clear of the other bands, so it gets no split-off energy.", "The remaining notes are on the crystal's structure and ground state.", "The crystal's relaxation moved far from the starting structure.", "The crystal lies 9 meV per atom above another structure of this formula, one from Alexandria in space group R-3."]}, "run_times": {"this_property": ["r²SCAN+SOC single point with band energies (8 atoms, 80 k-points, with a search for the band edges over many further k-points): 8 s on 16 vCPUs (AMD EPYC)."]}}